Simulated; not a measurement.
{"formula": "Gd2B4O9", "space_group": "P-1", "property": "electric field gradients and quadrupole couplings", "method": {"name": "r²SCAN", "program": "dft", "known_error": "In our tests on 74 crystals, none a known magnet or with a U, 83 quadrupole couplings lay typically 10% from the measured ones, but small ones can be far off, and in four salts with nearly degenerate d orbitals Fe's Mössbauer splittings were mostly 1.6 to 3 times too large."}, "notes": ["The gradients are for atoms at rest. Vzz is the tensor's principal value of largest size. A coupling is the size of eQVzz/h, for the isotope's tabulated quadrupole moment Q (Stone, IAEA, INDC(NDS)-0833, 2021). A site's number counts its element's sites in the structure's order.", "Spin–orbit coupling is left out, which can move the gradients at and beside Gd. In our tests it moved some heavy elements' by next to nothing, and Bi's in Bi₂Se₃ by over half.", "The gradient at Gd1 and Gd2 is less sure than the known error says: in our tests on three metals, Gd's was 0.4 to 1.6 times the measured one.", "The gradients are those of the magnetic state, whose order, uneven filling of the orbitals or slight distortion can give a site a gradient or an asymmetry that the structure's symmetry forbids. Where it makes a site's atoms differ, the largest is given. An NQR line leaves out the hyperfine field of that order, which would split it.", "The remaining notes are on the crystal's structure and ground state.", "The measured crystal that matches it was made under high pressure, and may be only metastable at normal pressure.", "The gap in r²SCAN is typically 20 to 30% too narrow, by our tests.", "r²SCAN can choose the wrong magnetic order, or give one to a crystal that really has none."], "caution": "Some of these results are doubtful; see the notes after them.", "values": {"sites": {"Gd1": {"Vzz_1e21_V_per_m2": -8.84, "asymmetry": 0.47, "isotope": "155Gd", "quadrupole_coupling_size_MHz": 271, "highest_NQR_line_MHz": 141}, "Gd2": {"Vzz_1e21_V_per_m2": 12.2, "asymmetry": 0.71, "isotope": "155Gd", "quadrupole_coupling_size_MHz": 373, "highest_NQR_line_MHz": 202}, "B1": {"Vzz_1e21_V_per_m2": 0.61, "asymmetry": 0.58, "Vzz_axis": "towards a neighbouring O", "isotope": "11B", "quadrupole_coupling_size_MHz": 0.596, "highest_NQR_line_MHz": 0.314}, "B2": {"Vzz_1e21_V_per_m2": 0.32, "asymmetry": 0.9, "Vzz_axis": "at 84° to its shortest bond (to O)", "isotope": "11B", "quadrupole_coupling_size_MHz": 0.318, "highest_NQR_line_MHz": 0.179}, "B3": {"Vzz_1e21_V_per_m2": 0.58, "asymmetry": 0.45, "Vzz_axis": "at 77° to its shortest bond (to O)", "isotope": "11B", "quadrupole_coupling_size_MHz": 0.564, "highest_NQR_line_MHz": 0.292}, "B4": {"Vzz_1e21_V_per_m2": 2.72, "asymmetry": 0.3, "Vzz_axis": "at 88° to its shortest bond (to O)", "isotope": "11B", "quadrupole_coupling_size_MHz": 2.67, "highest_NQR_line_MHz": 1.35}, "O1": {"Vzz_1e21_V_per_m2": 7.76, "asymmetry": 0.73, "isotope": "17O", "quadrupole_coupling_size_MHz": 4.8, "highest_NQR_line_MHz": 1.33}, "O2": {"Vzz_1e21_V_per_m2": -8.46, "asymmetry": 0.97, "isotope": "17O", "quadrupole_coupling_size_MHz": 5.24, "highest_NQR_line_MHz": 1.39}, "O3": {"Vzz_1e21_V_per_m2": 4.95, "asymmetry": 0.16, "isotope": "17O", "quadrupole_coupling_size_MHz": 3.07, "highest_NQR_line_MHz": 0.915}, "O4": {"Vzz_1e21_V_per_m2": 7.91, "asymmetry": 0.74, "isotope": "17O", "quadrupole_coupling_size_MHz": 4.9, "highest_NQR_line_MHz": 1.35}, "O5": {"Vzz_1e21_V_per_m2": -8.85, "asymmetry": 0.94, "isotope": "17O", "quadrupole_coupling_size_MHz": 5.48, "highest_NQR_line_MHz": 1.46}, "O6": {"Vzz_1e21_V_per_m2": 5.59, "asymmetry": 0.37, "isotope": "17O", "quadrupole_coupling_size_MHz": 3.46, "highest_NQR_line_MHz": 1.01}, "O7": {"Vzz_1e21_V_per_m2": 8.13, "asymmetry": 0.37, "isotope": "17O", "quadrupole_coupling_size_MHz": 5.03, "highest_NQR_line_MHz": 1.47}, "O8": {"Vzz_1e21_V_per_m2": 9.37, "asymmetry": 0.64, "isotope": "17O", "quadrupole_coupling_size_MHz": 5.8, "highest_NQR_line_MHz": 1.63}, "O9": {"Vzz_1e21_V_per_m2": -6.05, "asymmetry": 0.51, "isotope": "17O", "quadrupole_coupling_size_MHz": 3.75, "highest_NQR_line_MHz": 1.08}}}, "structure": {"cell": {"a": 6.2, "b": 6.482, "c": 7.522, "alpha": 102.28, "beta": 97.06, "gamma": 102.55}, "sites": [["Gd", "2i", 0.0475, 0.0917, 0.2847], ["Gd", "2i", 0.3868, 0.6774, 0.3586], ["B", "2i", 0.1264, 0.3566, 0.6527], ["B", "2i", 0.1617, 0.6786, 0.9256], ["B", "2i", 0.2296, 0.3345, 0.981], ["B", "2i", 0.4949, 0.1487, 0.188], ["O", "2i", 0.0051, 0.7855, 0.0177], ["O", "2i", 0.0412, 0.5359, 0.7485], ["O", "2i", 0.0768, 0.8159, 0.4425], ["O", "2i", 0.2615, 0.2642, 0.7908], ["O", "2i", 0.2728, 0.5691, 0.0388], ["O", "2i", 0.2787, 0.4062, 0.5255], ["O", "2i", 0.3135, 0.864, 0.8805], ["O", "2i", 0.3604, 0.2818, 0.1401], ["O", "2i", 0.4337, 0.0482, 0.3226]], "relaxed_in": "r²SCAN", "starting_structure": "a measured one from the Crystallography Open Database"}, "ground_state": {"method": "r²SCAN", "program": "dft", "energy_above_hull_meV_per_atom": 0, "magnetic_order": "antiferromagnetic", "kind_of_order_is_decided_in_this_method": false}, "notes_on_the_results": {"notes": ["By Löwdin's projections, B1's p orbital along the axis of Vzz holds 0.58 electrons, and the two across it 0.61 each on average; B3's p orbital along the axis of Vzz holds 0.56 electrons, and the two across it 0.60 each on average; B4's p orbital along the axis of Vzz holds 0.50 electrons, and the two across it 0.63 each on average. These counts move charge from anions to cations, so they compare only between sites with like neighbours, and to about 0.03 electron. In our tests an imbalance of under 0.2 electron followed the gradient poorly.", "Where the asymmetry is near 1, Vzz's sign and axis say little.", "The remaining notes are on the crystal's structure and ground state.", "The magnetic order is undecided, since the lowest states are too close to rank with confidence.", "The gap depends on the order: in r²SCAN and on the same k-points, another state, with a net moment of 7.0 μB per formula unit, has a gap that is 0.05 eV narrower."]}, "run_times": {"this_property": ["r²SCAN single point with electric field gradients (30 atoms, 144 k-points, spin-polarised): 2.0 min on 16 vCPUs (AMD EPYC).", "r²SCAN single point (30 atoms, 144 k-points, spin-polarised): 2.2 min on 16 vCPUs (AMD EPYC).", "Together these used 66 vCPU-minutes."]}}